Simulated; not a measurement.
{"formula": "MgGa2SnO6", "space_group": "R3", "property": "electronic permittivity and Born charges", "method": {"name": "HSE06 perturbation theory, with the ions held, on the structure from r²SCAN", "program": "dft", "known_error": "In our tests of HSE06 on 19 crystals without moments, the electronic permittivity was typically 2% from the measured one, and at worst 35% too low."}, "notes": ["The indices and the reflectance, at normal incidence, hold well below the gap and above the vibrations, and the polarisability is by Clausius and Mossotti's relation. A single permittivity is a mean over directions, and the single index and the reflectance follow from the mean electronic permittivity. The principal indices are listed lowest first, and the birefringence is their spread.", "Tensors have x along a and y in the plane of a and b, and a Born tensor is that of the atom at its site's listed position, with a row for each direction of the field. An element's sites are numbered in the structure's order.", "The structure's stability wasn't tested in HSE06.", "The values leave out spin–orbit coupling.", "The remaining notes are on the crystal's structure and ground state.", "The gap in r²SCAN is typically 20 to 30% too narrow, by our tests."], "structure": {"cell": {"a": 5.12, "c": 13.753}, "sites": [["Mg", "3a", 0, 0, 0], ["Ga", "3a", 0, 0, 0.2129], ["Ga", "3a", 0, 0, 0.7105], ["Sn", "3a", 0, 0, 0.5014], ["O", "9b", 0.0378, 0.3553, 0.7733], ["O", "9b", 0.0427, 0.6855, 0.2727]], "relaxed_in": "r²SCAN", "starting_structure": "a calculated one from the Alexandria database"}, "values": {"electronic_permittivity": 3.7, "refractive_index": 1.92, "principal_refractive_indices": [1.903, 1.935, 1.935], "birefringence": 0.032, "reflectance_below_the_gap": 0.1, "electronic_polarisability_Å3_per_formula_unit": 11.8, "electronic_permittivity_tensor": [[3.74, 0, 0], [0, 3.74, 0], [0, 0, 3.62]], "born_charges_e": [{"site": "Mg", "mean": 2.18, "tensor": [[2.17, 0.1, 0], [-0.1, 2.17, 0], [0, 0, 2.2]]}, {"site": "Ga1", "mean": 3.26, "tensor": [[3.43, -0.17, 0], [0.17, 3.43, 0], [0, 0, 2.92]]}, {"site": "Ga2", "mean": 3.39, "tensor": [[3.23, -0.04, 0], [0.04, 3.23, 0], [0, 0, 3.71]]}, {"site": "Sn", "mean": 3.95, "tensor": [[4.05, 0.17, 0], [-0.17, 4.05, 0], [0, 0, 3.76]]}, {"site": "O1", "mean": -2.16, "tensor": [[-2.25, -0.01, 0.28], [0.02, -2.18, -0.37], [0.41, -0.44, -2.06]]}, {"site": "O2", "mean": -2.1, "tensor": [[-2.31, 0.22, -0.1], [0.22, -1.85, 0.24], [-0.1, 0.34, -2.14]]}]}, "ground_state": {"method": "r²SCAN", "program": "dft", "energy_above_hull_meV_per_atom": 59, "magnetic_order": "none"}, "run_times": {"this_property": ["HSE06 single point (10 atoms, 3×3×3 k-mesh): 4 s on 16 vCPUs (AMD EPYC).", "HSE06 DFPT permittivity and Born charges with their ground state (10 atoms, 3×3×3 k-mesh, further k-points of its own for the field's response): 22 s on 16 vCPUs (AMD EPYC).", "Together these used 6.9 vCPU-minutes."]}}